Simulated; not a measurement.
{"formula": "WMoS4", "space_group": "P-3m1", "property": "quasiparticle band gap", "method": {"name": "G₀W₀ from r²SCAN, without phonons or spin–orbit coupling, but for the values that name the coupling", "program": "dft", "known_error": "In our tests on nine chalcogenides, nitrides and silicides of early transition metals, G₀W₀ from r²SCAN missed the measured gap by 0.15 eV on average, and was usually too wide."}, "notes": ["For the gap with spin–orbit coupling, each band edge is moved as the coupling moves it in r²SCAN.", "The DFT code gives the quasiparticle levels, and our own scripts extrapolate them in plane waves and k-points and interpolate them onto a denser mesh of k-points."], "caution": "The crystal's structure or ground state is in some doubt; see the notes after the results.", "values": {"band_gap_eV": 1.45, "gap_type": "indirect", "valence_top_at": "Γ", "conduction_bottom_at": "H", "least_direct_gap_eV": 1.97, "least_direct_gap_at": "K", "numerical_error_eV": 0.08, "quasiparticle_weight_at_valence_top": 0.76, "quasiparticle_weight_at_conduction_bottom": 0.74, "gap_between_the_same_states_in_r²SCAN_eV": 0.98, "gap_between_the_same_states_with_bare_exchange_eV": 5.9, "band_gap_with_spin_orbit_eV": 1.43, "least_direct_gap_with_spin_orbit_eV": 1.78}, "measured": ["Measured on MoWS4 (alloy, P63/mmc): band gap 1.4 eV (photoluminescence at ambient conditions).", "Measured on MoWS4 (alloy, P63/mmc): smallest direct gap 1.85 eV (photoluminescence).", "Measured on MoWS4 (alloy, P63/mmc): smallest direct gap 1.92 eV (80 K, reflectance)."], "structure": {"cell": {"a": 3.172, "c": 24.925}, "sites": [["W", "2d", "1/3", "2/3", 0.1253], ["Mo", "2d", "1/3", "2/3", 0.6247], ["S", "2d", "1/3", "2/3", 0.3128], ["S", "2d", "1/3", "2/3", 0.4377], ["S", "2d", "1/3", "2/3", 0.8121], ["S", "2d", "1/3", "2/3", 0.9374]], "relaxed_in": "r²SCAN+rVV10", "starting_structure": "a calculated one from the Alexandria database"}, "ground_state": {"method": "r²SCAN+rVV10", "program": "dft", "energy_above_hull_meV_per_atom": 0, "band_gap_eV": 0.98, "band_gap_with_spin_orbit_eV": 0.96, "magnetic_order": "none"}, "notes_on_the_results": {"notes": ["G₀W₀ starts from r²SCAN without rVV10, whose gap on this structure is 0.98 eV.", "On 49 k-points, with the screening and the empty bands cut off at 100 eV, G₀W₀'s gap is an unconverged 1.49 eV. Extrapolating the mesh, from 27 and 49 points, changes that by +0.02 eV. Extrapolating the basis, by runs with harder PAW files and cutoffs of up to 260 eV on a coarser mesh, and by a remainder that is fitted to higher cutoffs in small cells, changes it by −0.06 eV. An edge lies between the mesh's points, where the correction is interpolated. The numerical error is about ±0.08 eV, mostly from the basis.", "Spin–orbit coupling changes r²SCAN's gap by under 0.02 eV.", "The remaining notes are on the crystal's structure and ground state.", "The crystal's relaxation moved far from the starting structure."]}, "run_times": {"this_property": ["G₀W₀@r²SCAN quasiparticle energies with their ground state, 4 runs (12 atoms): from 12 s (9 k-points, 545 bands, 100 eV screening cutoff) to 45 s (9 k-points, 1,111 bands, 165 eV screening cutoff) on 4 vCPUs (AMD EPYC), summing to 1.7 min.", "G₀W₀@r²SCAN quasiparticle energies with their ground state, 2 runs (12 atoms): 16 s (49 k-points, 545 bands, 100 eV screening cutoff) and 46 s (9 k-points, 2,133 bands, 260 eV screening cutoff) on 16 vCPUs.", "r²SCAN+rVV10 single point with band energies, 2 runs (12 atoms, 144 k-points): 7 s (bands at 2 k-points) and 8 s (bands at 11 k-points) on 4 vCPUs (AMD EPYC).", "r²SCAN single point, 2 runs (12 atoms): 4 s (49 k-points) and 21 s (225 k-points) on 4 vCPUs.", "r²SCAN single point with band energies (12 atoms, 144 k-points, bands at 122 k-points): 8 s on 16 vCPUs (AMD EPYC).", "r²SCAN single point with band energies, 3 runs (12 atoms, 144 k-points): from 6 s (bands at 21 k-points) to 20 s (bands at 17 k-points) on 4 vCPUs, summing to 36 s.", "r²SCAN+SOC single point with band energies (12 atoms, 144 k-points, with a search for the band edges over many further k-points): 21 s on 16 vCPUs (AMD EPYC).", "Together these used 36 vCPU-minutes."]}}